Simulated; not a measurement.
{"formula": "Ca3BiN", "space_group": "Pm-3m", "property": "band gap", "method": {"name": "HSE06, without phonons or spin–orbit coupling, but for the values that name the coupling", "program": "dft", "known_error": "In our tests on 56 compounds of Tl, Pb or Bi, HSE06 without spin–orbit coupling missed the measured gap by 0.5 eV on average, and was usually too wide."}, "notes": ["The change that spin–orbit coupling makes to the gap is from HSE06 made self-consistent with it.", "In our tests on 16 gaps under 4 eV, HSE06 with the coupling was 0.2 eV narrower than measured on average, and it can be 1 eV narrower in an ionic crystal.", "The remaining notes are on the crystal's structure and ground state.", "The ground state's two gaps alone don't show whether spin–orbit coupling has inverted the bands."], "caution": "Some of these results are doubtful; see the notes after them.", "structure": {"cell": {"a": 4.885}, "sites": [["Ca", "3c", 0, 0.5, 0.5], ["Bi", "1a", 0, 0, 0], ["N", "1b", 0.5, 0.5, 0.5]], "relaxed_in": "r²SCAN", "starting_structure": "a measured one from the Crystallography Open Database"}, "values": {"band_gap_eV": 1.05, "gap_type": "direct", "valence_top_at": "Γ", "conduction_bottom_at": "Γ", "least_direct_gap_eV": 1.05, "band_gap_with_spin_orbit_eV": 0.63, "least_direct_gap_with_spin_orbit_eV": 0.63}, "ground_state": {"method": "r²SCAN", "program": "dft", "energy_above_hull_meV_per_atom": 0, "band_gap_eV": 0.73, "band_gap_with_spin_orbit_eV": 0.39, "magnetic_order": "none"}, "notes_on_the_results": {"notes": ["In so narrow a gap the coupling may have inverted the bands, which this calculation doesn't check."]}, "run_times": {"this_property": ["HSE06 single point (5 atoms, 128 k-points): 10 s on 16 vCPUs (AMD EPYC).", "HSE06+SOC single point (5 atoms, 128 k-points): 54 s on 16 vCPUs (AMD EPYC).", "Together these used 17 vCPU-minutes."]}}